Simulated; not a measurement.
{"formula": "Ti2Co3Ge", "space_group": "P6_3/mmc", "property": "magnetic ground state among collinear orders", "method": {"name": "r²SCAN", "program": "dft", "known_error": "On metals of V to Ni other than oxides and halides in our tests, it told rightly whether a magnet has a net moment or is an antiferromagnet in 82 of 96, made strong magnets' net moments 14% too large on average, and gave moments to 13 of 22 that have no magnetic order. Its competing phases and elements may have used any of our builds. Put on one zero, their energies agreed within 0.13 meV per atom in nine of ten, but about one magnetic run in fifty ended in another state."}, "notes": ["The moments are spins alone, and a site's is that within a sphere whose radius is about 0.4 of its atom's shortest bond.", "Moments that are too large can reverse the polarisation's sign, as they do in iron.", "r²SCAN puts the magnetic metals Cr, Fe and Co too low in energy beside many of their compounds, so one that has been made can seem unstable, most of all where that element is among its competing phases.", "In our tests r²SCAN made most magnetic metals' net moments too large, a few by over half. A weak moment can be several times too large, and even a large one may not be real."], "caution": "Some of these results are doubtful; see the notes after them.", "values": {"magnetic_order": "ferrimagnetic", "kind_of_order_is_decided_in_this_method": false, "net_moment_μB_per_formula_unit": 0.55, "magnetisation_T": 0.085, "site_moments_μB": {"Ti": -0.22, "Co": 0.39}, "spin_polarisation_at_fermi_level_percent": -26, "list_of_orders": [{"order": "the ground state's order (spins opposed in all of the Co–Ti pairs at 2.68 Å, none of the Co–Co pairs at 4.00 Å and none at 4.62 Å)", "energy_meV_per_magnetic_atom": 0}, {"order": "spins opposed in all of the Co–Co pairs at 4.62 Å (no moment on Ti and 0.5 μB on only 1/3 of the Co)", "energy_meV_per_magnetic_atom": 1.2}, {"order": "spins opposed in all of the Co–Co pairs at 4.00 Å and all at 4.62 Å (no moment on Ti and 0.2 μB on Co)", "energy_meV_per_magnetic_atom": 1.4}]}, "structure": {"cell": {"a": 4.819, "c": 7.459}, "sites": [["Ti", "4f", "1/3", "2/3", 0.062], ["Co", "6h", 0.827, 0.654, 0.25], ["Ge", "2a", 0, 0, 0]], "relaxed_in": "r²SCAN", "starting_structure": "a calculated one from the Alexandria database"}, "ground_state": {"method": "r²SCAN", "program": "dft", "energy_above_hull_meV_per_atom": 123}, "notes_on_the_results": {"notes": ["By their coarse meshes of k-points, the list's energies can be several meV off.", "The polarisation is averaged over about 0.1 eV, and is negative since it favours the minority spin.", "The magnetic order is undecided, since the lowest states are too close to rank with confidence. One of them has no moments, and the values are for another. Spins are parallel out to 2.50 Å, and opposed in all of the Co–Ti pairs at 2.68 Å and in all at 2.79 Å. DFT often gives a metal weak moments that the real one lacks, so this one's may not be real.", "This is the lowest state found from 63 collinear starts. The list's distances and energies, per Ti or Co atom, are from rougher runs with fewer k-points, on the structure relaxed from parallel spins. Some spins of a parallel start turned over by themselves, so there is no relaxed parallel state to compare with. The list leaves out the state without moments, which lies at +1.5."]}}